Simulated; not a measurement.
{"formula": "CaAu2Ga2", "space_group": "I4/mmm", "property": "optical response and colour of a metal", "method": {"name": "r²SCAN", "program": "dft", "known_error": "In our tests on 21 metals, its reflectance near 633 nm missed the measured one by 4 percentage points in the median, but by 19 to 28 in copper, TiN and AuAl₂, and in an earlier test by 38 in VN."}, "notes": ["The spectrum is that of independent particles, without local fields or spin–orbit coupling. The free electrons' damping isn't calculated, but taken as 0.1 eV. The transitions between bands are smeared by 0.1 eV, and their lifetimes, which would smooth peaks and dips, are left out.", "A reflectance is a flat surface's at normal incidence, and the colour is that of its mirror reflection in daylight. They and ε are means over polarisations. The film is free-standing and has that mean ε, and the sunlight is AM1.5G. The sphere is far smaller than the wavelength, and a value for a range is a mean over photon energy.", "r²SCAN puts the filled d bands of Au too high, so any transitions from them begin too low, in a true metal by some tenths of an eV.", "The lowest plasmon is taken as the first energy at which ε₁ rises through zero with an ε₂ under 2, or under 5 if that zero is sharp. The strongest peak of energy loss can lie far higher. Over 8 eV ε₁ often grazes zero, so the plasmon can be many eV wide, and another zero could have counted. Its energy hasn't been tested against measurement."], "caution": "The crystal's structure or ground state is in some doubt; see the notes after the results.", "values": {"unscreened_plasma_energy_of_free_electrons_eV": 6.45, "polarisation_of_plasmon_and_onset": "none, as they are those of the mean ε", "lowest_plasmon_eV": 11.17, "interband_onset_eV": null, "reflectance_percent": {"450 nm": 66, "550 nm": 67, "633 nm": 72, "650 nm": 71}, "permittivity_at_633_nm": {"ε1": -15, "ε2": 16}, "interband_ε2": {"0.5 eV": 53, "0.75 eV": 33, "1 eV": 23, "1.25 eV": 23, "1.5 eV": 21, "2 eV": 14, "3 eV": 5.4, "5 eV": 7.6}, "plasmonic_quality_−ε1/ε2_at_633_nm": 0.91, "colour_CIELAB": {"L*": 86, "a*": 2, "b*": 3, "C*": 3}, "sunlight_absorbed_by_an_opaque_piece_percent": 28, "daylight_through_a_10_nm_film_percent": 31, "width_of_hyperbolic_range_eV": 0.0, "absorption_of_a_small_sphere_in_water_um2_per_um3": {"400 to 700 nm": 27, "700 to 1350 nm": 4.1}, "mean_interband_ε2_from_800_to_2500_nm": 28}, "structure": {"cell": {"a": 4.481, "c": 10.16}, "sites": [["Ca", "2a", 0, 0, 0], ["Au", "4d", 0, 0.5, 0.25], ["Ga", "4e", 0, 0, 0.3775]], "relaxed_in": "r²SCAN", "starting_structure": "a calculated one from the Alexandria database"}, "ground_state": {"method": "r²SCAN", "program": "dft", "energy_above_hull_meV_per_atom": 31, "magnetic_order": "none"}, "notes_on_the_results": {"notes": ["The free electrons' plasma energy is 6.45 eV (6.4 across c and 6.5 along c). The mean ε₁ first rises through zero at 4.28 eV, but with an ε₂ of 5.1 that is too damped to count as a plasmon. The lowest zero that is sharp, or has little loss, is the plasmon at 11.17 eV. By axis, the lowest plasmons are: none under 8 eV (a zero at 4.52 eV is too damped) across c and 3.32 eV along c.", "Up to 8 eV, the mean ε₂ of the transitions between bands has a local peak of 7.7 at 4.9 eV. It is already over 1 at 0.3 eV, the lowest energy that is looked at, so no onset is given. A clear window, in which it stays under 1 just above the plasmon, is looked for only where the plasmon lies under 5 eV.", "Between 0.5 and 5 eV, a small sphere of it in water absorbs with its most prominent peak at 3.07 eV, where its cross-section for each volume is 69 μm² per μm³ and ε is −2.7 + 2.6i for the polarisation that absorbs most. The sphere's plasmon needs ε₁ near −3.5 and a small ε₂.", "From 3.94 eV to 4.51 eV, ε₁ is negative for one polarisation and positive for another, and that is the widest of several such stretches. But to count as hyperbolic it has to be larger in size than ε₂ in both, and no such range is 0.05 eV wide. Within that stretch it comes nearest at 4.16 eV, where ε is −1.1 + 5.5i across c and 0.86 + 4.2i along c.", "The remaining notes are on the crystal's structure and ground state.", "The crystal lies 31 meV per atom above another structure of this formula, one built by analogy with a form of SrAu₂Ga₂, in space group P4/nmm."]}, "run_times": {"this_property": ["r²SCAN single point with independent-particle optics (5 atoms, 600 k-points, 74 bands, k·p interpolation between the k-points): 32 s on 4 vCPUs (AMD EPYC)."]}}